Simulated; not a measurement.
{"formula": "K2SeBr2F4", "space_group": "I4/mmm", "property": "spin–orbit splittings at the band edges", "method": {"name": "r²SCAN with spin–orbit coupling", "program": "dft", "known_error": "In our tests on 11 semiconductors with no atom heavier than tellurium, r²SCAN's split-off energies were typically 5% under the measured ones (in Carrier and Wei, arXiv:cond-mat/0403409), while its gaps are usually too narrow, and its spin splittings have had only one test against measurement (Sakano et al., arXiv:1205.3005)."}, "notes": ["The bands, and so the gap, were made self-consistent with spin–orbit coupling, with no atom moved.", "The crystal has an inversion, which with time reversal keeps every level twofold, so no band's spins are split.", "Coordinates of k are in the reciprocal axes of the conventional cell.", "The remaining notes are on the crystal's structure and ground state.", "The gap of a halide in r²SCAN is typically 25 to 35% too narrow, by our tests."], "values": {"r²SCAN_gap_without_the_coupling_eV": 2.1, "r²SCAN_gap_with_the_coupling_eV": 2.08, "valence_top_at": "near k = (0.01, 0, 0.57)", "conduction_bottom_at": "zone-boundary point k = (0.5, 0, 0.5)", "valence_spin_splitting_meV": 0, "valence_spin_splitting_coefficient_α_eV_Å": 0, "conduction_spin_splitting_meV": 0, "conduction_spin_splitting_coefficient_α_eV_Å": 0}, "structure": {"cell": {"a": 6.703, "c": 8.699}, "sites": [["K", "4d", 0, 0.5, 0.25], ["Se", "2a", 0, 0, 0], ["Br", "4e", 0, 0, 0.2988], ["F", "8h", 0.2036, 0.2036, 0]], "relaxed_in": "r²SCAN", "starting_structure": "a calculated one from the Alexandria database"}, "ground_state": {"method": "r²SCAN", "program": "dft", "energy_above_hull_meV_per_atom": 86, "magnetic_order": "none"}, "notes_on_the_results": {"notes": ["Without the coupling, neither edge is a threefold level that lies clear of the other bands, so no split-off energy is given."]}, "run_times": {"this_property": ["r²SCAN+SOC single point with band energies (9 atoms, 75 k-points, with a search for the band edges over many further k-points): 14 min on 16 vCPUs (Intel Xeon)."]}}